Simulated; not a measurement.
{"formula": "PaHCl2", "space_group": "P6_3/mmc", "property": "Bader charges", "method": {"name": "r²SCAN+rVV10, with Bader's analysis of the density", "program": "our DFT code", "known_error": "In our tests on over 100 crystals, our DFT code's and VASP's mean charges of an element differed by 0.01 e in the median, and by about 0.3 e at most, in perchlorates, where our DFT code's match a calculation with all the electrons."}, "notes": ["A Bader charge is not an oxidation state: in a salt it's usually smaller, and in an alloy it also counts how the atoms share the space.", "Our own script averages the atoms' charges, and gives any maximum of the density on a bond between two like atoms of a non-metal or metalloid to those atoms.", "Electrons between the atoms, as in an electride, count as an atom's unless the density has a maximum there.", "The values leave out spin–orbit coupling.", "The remaining notes are on the crystal's structure and ground state.", "Few compounds of Pa have been made, so a missing competing phase is likelier than usual.", "A partly filled 5f shell has several states in r²SCAN, and a calculation can end in one that is up to 0.1 eV per atom above the lowest, with another gap and another ranking of the magnetic orders. In our tests, r²SCAN's volumes for metals with moments on uranium, plutonium or americium ran from 6% too small to 15% too large.", "The ground state's moments on protactinium are the spins alone, without the orbital moments that spin–orbit coupling brings. The real moments on protactinium, and their order, may be quite different, and in many such metals they vanish.", "DFT can miss strong correlation in the 5f bands of protactinium, so the real states at the Fermi level may be quite different.", "Without a U, r²SCAN+rVV10 can turn an insulating oxide or halide with moments into a metal.", "r²SCAN+rVV10 can give a metal moments that are too large, or that the real one lacks, and can choose the wrong order."], "caution": "The crystal's structure or ground state is in some doubt; see the notes after the results.", "values": {"mean_charges_e": {"Pa": 2.02, "H": -0.6, "Cl": -0.71}, "mean_basin_volumes_Å3": {"Pa": 19.8, "H": 6.4, "Cl": 28.4}}, "structure": {"cell": {"a": 3.798, "c": 13.306}, "sites": [["Pa", "2b", 0, 0, 0.25], ["H", "2c", "1/3", "2/3", 0.25], ["Cl", "4f", "1/3", "2/3", 0.6088]], "relaxed_in": "r²SCAN+rVV10", "starting_structure": "a calculated one from the Alexandria database"}, "ground_state": {"method": "r²SCAN+rVV10", "program": "our DFT code", "energy_above_hull_meV_per_atom": 0, "magnetic_order": "ferromagnetic", "kind_of_order_is_decided_in_this_method": false}, "notes_on_the_results": {"notes": ["The remaining notes are on the crystal's structure and ground state.", "The magnetic order is undecided, since the lowest states are too close to rank with confidence."]}, "run_times": {"this_property": ["Our DFT code, r²SCAN+rVV10 single point with Bader charges (8 atoms, 676 k-points, spin-polarised): 25 s on 16 vCPUs (Intel Xeon)."]}}